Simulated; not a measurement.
{"formula": "Li2ZrBr6", "space_group": "P-31m", "property": "spin–orbit splittings at the band edges", "method": {"name": "r²SCAN with spin–orbit coupling", "program": "dft", "known_error": "In our tests on 11 semiconductors with no atom heavier than tellurium, r²SCAN's split-off energies were typically 5% under the measured ones (in Carrier and Wei, arXiv:cond-mat/0403409), while its gaps are usually too narrow, and its spin splittings have had only one test against measurement (Sakano et al., arXiv:1205.3005)."}, "notes": ["The bands, and so the gap, were made self-consistent with spin–orbit coupling, with no atom moved.", "The crystal has an inversion, which with time reversal keeps every level twofold, so no band's spins are split.", "Coordinates of k are in the reciprocal axes of the conventional cell.", "The remaining notes are on the crystal's structure and ground state.", "The gap of a halide in r²SCAN+rVV10 is typically 25 to 35% too narrow, by our tests."], "structure": {"cell": {"a": 6.65, "c": 6.247}, "sites": [["Li", "2c", "1/3", "2/3", 0], ["Zr", "1a", 0, 0, 0], ["Br", "6k", 0.3241, 0, 0.2428]], "relaxed_in": "r²SCAN+rVV10", "starting_structure": "a calculated one, made by putting other elements into a structure from the Materials Project or the Crystallography Open Database and relaxing it with the learned potential PET-OMat"}, "values": {"r²SCAN_gap_without_the_coupling_eV": 3.08, "r²SCAN_gap_with_the_coupling_eV": 2.92, "valence_top_at": "Γ", "conduction_bottom_at": "near k = (0.48, 0.04, 0.44)", "valence_spin_splitting_meV": 0, "valence_spin_splitting_coefficient_α_eV_Å": 0, "conduction_spin_splitting_meV": 0, "conduction_spin_splitting_coefficient_α_eV_Å": 0}, "ground_state": {"method": "r²SCAN+rVV10", "program": "dft", "energy_above_hull_meV_per_atom": 0, "magnetic_order": "none"}, "notes_on_the_results": {"notes": ["Without the coupling, the valence edge at Γ has three levels within 112 meV. With it, the second pair of levels there lies 80 meV lower than the first, and the third 565 meV lower. The closest fit to one threefold level has a split-off energy of 518 meV. That doesn't count as a value, since without the coupling another level lies 450 meV lower, and the coupling here may be strong enough to mingle the two.", "Without the coupling, the conduction edge isn't a threefold level that lies clear of the other bands, so it gets no split-off energy."]}, "run_times": {"this_property": ["r²SCAN single point, 2 runs (9 atoms): 4 s (4×4×4 k-mesh) and 9 s (192 k-points) on 4 vCPUs.", "r²SCAN single point with band energies, 2 runs (9 atoms, 4×4×4 k-mesh): 8 s (bands at 21 k-points) and 11 s (bands at 62 k-points) on 4 vCPUs (Intel Xeon).", "r²SCAN+SOC single point with band energies (9 atoms, 4×4×4 k-mesh, with a search for the band edges over many further k-points): 10 s on 16 vCPUs (Intel Xeon).", "Together these used 4.8 vCPU-minutes."]}}